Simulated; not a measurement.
{"formula": "Pd2In3", "space_group": "P-3m1", "property": "relaxed structure and ground state", "method": {"name": "r²SCAN", "program": "dft", "in_general": "The crystal is relaxed with density functional theory in a plane-wave PAW code, using r²SCAN, a meta-GGA functional, with spin. DFT starts from a learned potential's guess (PET-MAD or PET-OMat) where that lies near the starting structure, and from the starting structure too where the guess goes far. A few collinear magnetic orders are tried wherever a moment survives, and the relaxation keeps the starting symmetry unless such an order lowers it. All this is at 0 K, for perfectly ordered crystals, without zero-point energy, spin–orbit coupling, a Hubbard U or long-range dispersion forces."}, "structure": {"cell": {"a": 4.562, "c": 5.536}, "sites": [["Pd", "2d", "1/3", "2/3", 0.149], ["In", "1a", 0, 0, 0], ["In", "2d", "1/3", "2/3", 0.6443]], "relaxed_in": "r²SCAN", "starting_structure": "a calculated one from the Materials Project", "before_relaxation": {"space_group": "P-3m1", "cell": {"a": 4.561, "c": 5.564}, "sites": [["Pd", "2d", "1/3", "2/3", 0.15], ["In", "1a", 0, 0, 0], ["In", "2d", "1/3", "2/3", 0.6449]]}}, "values": {"volume_Å3_per_atom": 19.96, "density_g_per_cm3": 9.27, "formation_energy_eV_per_atom": -0.556, "cohesive_energy_eV_per_atom": 3.63, "band_gap_eV": 0.0, "magnetic_order": "none"}, "notes_on_the_results": {"notes": ["Relaxed Pd₂In₃: space group P-3m1, 5 atoms in the primitive cell, 19.96 Å³ per atom, 9.27 g/cm³", "Neighbours: Pd has 8 In at 2.74 to 2.87 Å and 3 Pd at 3.11 Å. In1 has 6 Pd at 2.76 Å and 6 In at 3.29 Å. In2 has 5 Pd (1 at 2.74, 1 at 2.79 and 3 at 2.87 Å) and 6 In (3 at 3.08 and 3 at 3.29 Å).", "Formation energy: −0.556 eV per atom, from fcc Pd (space group Fm-3m, ferromagnetic in r²SCAN, unlike the real metal; the moments lower it by about 10 meV per atom) and tetragonal In (space group I4/mmm).", "Magnetism: no moments. No lower state came from starting with parallel spins.", "Band gap (r²SCAN): none, so it is a metal. The density of states at the Fermi level, averaged over about 0.1 eV, is 0.27 per eV per atom."]}, "run_times": {"this_calculation": ["r²SCAN single point, 5 runs (5 atoms): from 4 s (448 k-points, light settings) to 7 s (448 k-points, spin-polarised, light settings) on 4 vCPUs (AMD EPYC), summing to 30 s.", "r²SCAN relaxation (5 atoms, 448 k-points, 5 steps): 7 s on 4 vCPUs (AMD EPYC).", "r²SCAN relaxation (5 atoms, 972 k-points, 4 steps): 8 s on 16 vCPUs (AMD EPYC).", "r²SCAN single point with band energies (5 atoms, 525 k-points, bands at 231 k-points): 10 s on 4 vCPUs (AMD EPYC).", "Together these used 5.3 vCPU-minutes."]}}